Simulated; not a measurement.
{"subject": "A step of wet etching: the Si–H bond of Si(GeH₃)(SiH₃)₂–H, attacked in water by peracetic acid, as an oxidant, with 3 further water molecules", "context": "The cluster is a free molecule that stands for one site of SiGe, with no lattice to hold it. The etchant is met in mixtures of HF, H₂O₂ and acetic acid. Clusters and etchants are crossed systematically, so this needn't be a workable etch, and one step's rate isn't a film's etch rate.", "cluster_smiles": "[SiH3][Si:1]([SiH3])([GeH3])[H:2]", "etchant_smiles": "[OH:3][O:4]C(C)=O", "numbered_atoms": "1 is the centre, 2 leaves it, and 3 or an atom like it attacks, and parts from 4. Protons on N, O, S and halogens are free to move, so the names are of the starting forms.", "total_charge": 0, "method": {"search": "A learned potential (OrbMol-v2), with a correction for the solvent that we fitted to DFT, searched at random for the complexes, intermediates and saddles, with protons passing directly or by way of the other molecules. It kept only paths on which the named etchant breaks the named bond, though a water may bind the centre too, and which leave the cluster's other bonds whole. So an attack by another of the molecules, on another bond or on a capping group may be faster. Most of that search ran on a quicker network that we taught to copy the potential, which then refined the lowest. A further search sought only a 1,2-shift, in which the oxidant's O binds one end of the bond, and the other end moves on to it as the oxidant splits. All structures are closed shells, so no path by way of radicals, or of the solid's own electrons and holes, was searched.", "structures_and_vibrations": "B3LYP-D4 in PySCF, in a C-PCM continuum of water with SMD's radii (but at least 2 Å for metals), then converged the lowest candidates, followed each saddle downhill to both its ends by relaxations in short steps, and gave the vibrations, by differences of its forces. Its basis is def2-SVP on H to F, and def2-TZVP on heavier atoms without the main groups' f functions, with diffuse functions on N, chalcogens and halogens. Every structure, vibration and energy here is from DFT or beyond. ", "energies": "Final energies are single points by PySCF, in the def2-TZVPD basis with density fitting, in SMD's continuum of water at 25 °C, with SMD18's radii for Br and I and at least 2 Å for each metal. Elements past Kr have def2's scalar-relativistic core potentials, and there is no other relativity, no spin–orbit coupling and no counterpoise correction. The second continuum is C-PCM, with 1.2 times the van der Waals radii (1.32 Å for H, and at least 2.4 Å for metals) and no surface tensions. The values in a vacuum are on the same structures. There most ions with two or more negative charges don't bind their last electrons, which only the basis holds in. CCSD(T) is a composite estimate of its basis limit in a vacuum, with ωB97M-V's solvation energy added: Hartree–Fock in quadruple zeta, MP2's correlation extrapolated from triple and quadruple zeta (both by PySCF), and Psi4's DLPNO-CCSD(T) less its local MP2 in triple zeta, with its normal cut-offs, but for a tight one on pairs and looser ones on triples. The bases are jun-cc-pV(n+d)Z for H, B to F and Al to Cl, cc-pwCVnZ for the d block, and aug-cc-pwCVnZ less its highest diffuse shell for the heavier p block, with core potentials from Cu on. The d block's outer cores and the heavier p block's d shells are correlated, and other cores are frozen. On 14 small reactions of ours, the local approximation was 0.014 eV (0.6% of their mean size) from canonical CCSD(T) on average, and at most 0.04 eV (3%), and bound every complex a little too weakly.", "charges_and_bond_orders": "Charges, Wiberg's bond orders (both in intrinsic atomic orbitals) and frontier levels are ωB97M-V's in SMD. Atoms are numbered by their lines in that point's own structure, and angles are in degrees.", "free_energies": "A free energy adds to each method's energy the zero-point and thermal terms of a rigid rotor and harmonic oscillator, with Grimme's free-rotor entropy for soft modes, at 1 mol/L. Each state is the lowest arrangement that was found for it, with no symmetry number or entropy of conformers, so values are for one bond. Changes of conformer and of hydrogen bonds, the moves of protons away from an intermediate's centre or within the reactants' and products' complexes, and a metal's uptake of water are all taken to be fast.", "barriers_and_rates": "The barrier is the largest rise in free energy along the path, from the separate reactants, their complex, or any intermediate that is reached before that rise's top. B3LYP-D4, with estimated thermal terms, judges which minima off the path are so reached. But where such a minimum seemed deep enough to raise the barrier, and its way in lay within about 30 kJ/mol of that top, ωB97M-V at 25 °C settles it for all methods. Every method's barrier is along the path that is lowest by ωB97M-V, which needn't be its own lowest. Rates are Eyring's, with no tunnelling or recrossing. The continuum is that of pure water at 25 °C at every temperature, which is a rough stand-in for a hot or concentrated bath, and its own entropy is counted in the energy. Bringing molecules together costs a gas's entropy here, so a barrier from the separate reactants probably grows too fast with temperature, by roughly 15 kJ/mol in 100 K, and these rates give no reliable activation energy."}, "known_errors": "These calculations missed their check against measurements, in every method. On 31 measured rates of molecules in water, ωB97M-V's barriers are 13 kJ/mol (17%) off on average, which is over a hundredfold in rate. It orders 49 of 53 clearly different pairs of molecules' rates rightly, but its differences are about as far off as the measured ones are large. Against 19 etch rates of Si, Ge and their compounds, each taken as one site's barrier, it's 27 kJ/mol (30%) off, and orders only 16 of 21 clear pairs rightly, so it doesn't predict selectivities. Its 22 activation energies are 30 kJ/mol (51%) too low on average. No molecule tested an oxidation, fluoride's attack on Si, or any bond of Si or Ge but Si–O, and nothing tested HfO₂, ZrO₂, a low-k film or any III–V compound but AlN. For Si–Si and Si–H bonds, ωB97M-V's barriers are 4 kJ/mol (5%) off on average against five etch rates of silicon, in baths with no oxidant. In our oxidations by peroxides, ωB97M-V is on average 14 kJ/mol (about 12% of the barrier) above CCSD(T) at 100 highest saddles whose O–O is over 1.7 Å, by up to 49, but on average level with it at 292 shorter ones. So a barrier with a long O–O is probably too high, and its choice between two mechanisms with unlike O–O lengths is unreliable. The products' complex is the lowest oxidised form that was found, which may lie further steps beyond the last saddle. In our own tests, three new searches in place of the one, with an earlier and less thorough way of following them up, moved 102 barriers by 4 kJ/mol (6%) on average, 13 of them by over 10, and by at most 26. Converging and vibrating the structures again in a triple-zeta basis on every atom moved 21 smaller cases' barriers by 1.2 kJ/mol (1.4%) on average, and by at most 4. The forces leave out the grid's response. Adding it, on a finer grid, moved 34 structures' free energies by 0.3 kJ/mol on average (0.4% of a typical barrier), and by at most 3.", "separate_reactants": {"about": "The zero of every level is the cluster alone at 1 mol/L, and the etchant together with its waters at 1 mol/L, each in the continuum.", "cluster": {"centre": "Si2", "centre's_charge": 0.04, "centre's_neighbours": [{"atoms": "Si2–H8", "group": "H, which leaves", "length_ang": 1.491, "bond_order": 0.96, "charge": -0.1}, {"atoms": "Si2–Si1", "group": "SiH₃", "length_ang": 2.345, "bond_order": 1.0, "charge": 0.41, "angle_from_the_leaving_atom": 109}, {"atoms": "Si2–Si3", "group": "SiH₃", "length_ang": 2.345, "bond_order": 1.0, "charge": 0.41, "angle_from_the_leaving_atom": 109}, {"atoms": "Si2–Ge4", "group": "GeH₃", "length_ang": 2.394, "bond_order": 0.99, "charge": 0.25, "angle_from_the_leaving_atom": 109}], "highest_filled_eV": -9.611, "lowest_empty_eV": 1.115}, "etchant_with_its_waters": {"molecules": "C₂H₄O₃ + 3 H₂O", "highest_filled_eV": -11.032}}, "mechanism": "oxidation in one step", "lowest_path_found": [{"point": "the reactants' complex", "molecules": "C₂H₄O₃ + GeSi₃H₁₀ + 3 H₂O", "free_energy_at_25_C_kJ_per_mol": {"ωB97M-V": 23.0, "PBE0-D3(BJ)": 23.0, "r²SCAN-D4": 26.2, "LC-ωPBE-D3(BJ)": 20.3, "ωB97M-V in C-PCM": 38.2}, "energy_without_thermal_terms_by_ωB97M-V_kJ_per_mol": -32.4, "centre": "Si2", "centre's_charge": 0.04, "centre's_neighbours": [{"atoms": "Si2–H5", "group": "H, which leaves", "length_ang": 1.484, "bond_order": 0.95, "charge": -0.1}, {"atoms": "Si2–Si1", "group": "SiH₃", "length_ang": 2.343, "bond_order": 1.0, "charge": 0.41, "angle_from_the_leaving_atom": 109}, {"atoms": "Si2–Si3", "group": "SiH₃", "length_ang": 2.344, "bond_order": 1.0, "charge": 0.41, "angle_from_the_leaving_atom": 110}, {"atoms": "Si2–Ge4", "group": "GeH₃", "length_ang": 2.393, "bond_order": 0.99, "charge": 0.25, "angle_from_the_leaving_atom": 108}]}, {"point": "saddle 1", "what": "Between the two ends of its descents, Si2–O6 forms, H5–O6 forms, Si2–H5 breaks, O6–O7 breaks and H28 moves from O11 to O10.", "unstable_mode_per_cm": "579i", "that_mode_mostly_changes": ["H5–O6", "O6–O7"], "free_energy_at_25_C_kJ_per_mol": {"ωB97M-V": 143.8, "PBE0-D3(BJ)": 125.2, "r²SCAN-D4": 95.3, "LC-ωPBE-D3(BJ)": 162.6, "ωB97M-V in C-PCM": 156.3}, "energy_without_thermal_terms_by_ωB97M-V_kJ_per_mol": 89.9, "centre": "Si2", "centre's_charge": 0.38, "centre's_neighbours": [{"atoms": "Si2–H5", "group": "H, which leaves", "length_ang": 1.558, "bond_order": 0.66, "charge": -0.1}, {"atoms": "Si2–Si1", "group": "SiH₃", "length_ang": 2.418, "bond_order": 0.85, "charge": 0.27, "angle_from_the_leaving_atom": 88}, {"atoms": "Si2–Si3", "group": "SiH₃", "length_ang": 2.345, "bond_order": 0.96, "charge": 0.35, "angle_from_the_leaving_atom": 121}, {"atoms": "Si2–Ge4", "group": "GeH₃", "length_ang": 2.405, "bond_order": 0.93, "charge": 0.17, "angle_from_the_leaving_atom": 127}, {"atoms": "Si2–O6", "group": "O(O)", "length_ang": 1.833, "bond_order": 0.43, "charge": -0.55, "hydrogen_bonds_accepted": 1, "angle_from_the_leaving_atom": 62}], "other_changing_bonds": [{"atoms": "H5–O6", "length_ang": 1.767, "bond_order": 0.18}, {"atoms": "O6–O7", "length_ang": 1.673, "bond_order": 0.69}, {"atoms": "O10–H28", "length_ang": 1.537, "bond_order": 0.17}, {"atoms": "O11–H28", "length_ang": 1.024, "bond_order": 0.65}]}, {"point": "the products' complex", "molecules": "GeSi₃H₁₀O + C₂H₄O₂ + 3 H₂O", "free_energy_at_25_C_kJ_per_mol": {"ωB97M-V": -385.2, "PBE0-D3(BJ)": -382.3, "r²SCAN-D4": -378.0, "LC-ωPBE-D3(BJ)": -389.3, "ωB97M-V in C-PCM": -375.2}, "energy_without_thermal_terms_by_ωB97M-V_kJ_per_mol": -446.7, "centre": "Si2", "centre's_charge": 0.54, "centre's_neighbours": [{"atoms": "Si2–H5", "group": "H(O), which leaves", "length_ang": 2.303, "bond_order": 0, "charge": 0.39}, {"atoms": "Si2–Si1", "group": "SiH₃", "length_ang": 2.354, "bond_order": 0.95, "charge": 0.36}, {"atoms": "Si2–Si3", "group": "SiH₃", "length_ang": 2.354, "bond_order": 0.96, "charge": 0.35}, {"atoms": "Si2–Ge4", "group": "GeH₃", "length_ang": 2.396, "bond_order": 0.97, "charge": 0.21}, {"atoms": "Si2–O6", "group": "OH", "length_ang": 1.675, "bond_order": 0.74, "charge": -0.89, "hydrogen_bonds_accepted": 1}]}], "barrier": {"at_25_C_kJ_per_mol": {"ωB97M-V": 143.8, "PBE0-D3(BJ)": 125.2, "r²SCAN-D4": 95.3, "LC-ωPBE-D3(BJ)": 162.6, "ωB97M-V in C-PCM": 156.3}, "range_over_the_methods_kJ_per_mol": 67.3, "that_range_as_percent_of_ωB97M-V's_barrier": 47, "by_ωB97M-V_it_runs": "from the separate reactants to saddle 1", "its_parts_by_ωB97M-V_kJ_per_mol": {"energy_in_a_vacuum": 105.2, "the_continuum": -15.3, "zero_point_energy": -1.9, "thermal_enthalpy": 0.2, "minus_T_times_entropy": 55.6}, "the_same_rise_by_the_structures'_B3LYP-D4_kJ_per_mol": 129.7}, "rates": [{"celsius": 25, "barrier_by_ωB97M-V_kJ_per_mol": 143.8, "log10_of_the_rate_per_second_with_1_mol_per_L_of_etchant": {"ωB97M-V": -12.4, "PBE0-D3(BJ)": -9.1, "r²SCAN-D4": -3.9, "LC-ωPBE-D3(BJ)": -15.7, "ωB97M-V in C-PCM": -14.6}, "log10_of_the_dilute_rate_constant_from_the_separate_reactants_by_ωB97M-V_L_per_mol_s": -12.4}, {"celsius": 80, "barrier_by_ωB97M-V_kJ_per_mol": 154.3, "log10_of_the_rate_per_second_with_1_mol_per_L_of_etchant": {"ωB97M-V": -10.0, "PBE0-D3(BJ)": -7.2, "r²SCAN-D4": -2.8, "LC-ωPBE-D3(BJ)": -12.7, "ωB97M-V in C-PCM": -11.8}}], "rival_saddles": [{"between_the_same_states_as": "saddle 1", "point": "saddle 2", "what": "Between the two ends of its descents, Si2–O6 forms, H5–O6 forms, Si2–H5 breaks, O6–O7 breaks, H23 moves from O6 to O12 and H29 moves from O12 to O13.", "unstable_mode_per_cm": "781i", "that_mode_mostly_changes": ["H5–O6", "Si2–H5"], "free_energy_at_25_C_kJ_per_mol": {"ωB97M-V": 144.0, "PBE0-D3(BJ)": 110.9, "r²SCAN-D4": 76.9, "LC-ωPBE-D3(BJ)": 163.0, "ωB97M-V in C-PCM": 157.0}, "energy_without_thermal_terms_by_ωB97M-V_kJ_per_mol": 95.6, "centre": "Si2", "centre's_charge": 0.08, "centre's_neighbours": [{"atoms": "Si2–H5", "group": "H, which leaves", "length_ang": 1.597, "bond_order": 0.63, "charge": 0.02}, {"atoms": "Si2–Si1", "group": "SiH₃", "length_ang": 2.347, "bond_order": 0.99, "charge": 0.44, "angle_from_the_leaving_atom": 102}, {"atoms": "Si2–Si3", "group": "SiH₃", "length_ang": 2.344, "bond_order": 0.99, "charge": 0.43, "angle_from_the_leaving_atom": 106}, {"atoms": "Si2–Ge4", "group": "GeH₃", "length_ang": 2.394, "bond_order": 0.98, "charge": 0.27, "angle_from_the_leaving_atom": 107}, {"atoms": "Si2–O6", "group": "OH(O)", "length_ang": 2.907, "bond_order": 0.12, "charge": -0.44, "hydrogen_bonds_accepted": 0, "angle_from_the_leaving_atom": 9}], "other_changing_bonds": [{"atoms": "H5–O6", "length_ang": 1.356, "bond_order": 0.3}, {"atoms": "O6–O7", "length_ang": 1.763, "bond_order": 0.59}, {"atoms": "O6–H23", "length_ang": 1.02, "bond_order": 0.67}]}], "net_reaction": {"about": "That bond's reaction with the neutral reagent, between separate molecules in the continuum with no explicit water, each at 1 mol/L but for water, which is pure. The path's own products may differ from these, as by taking up water. Against eight measured equilibria, ωB97M-V's net reactions are 28 kJ/mol (109%) too favourable for the four in which HF replaces a borate's OH, and 6 (47%) off on average for the rest.", "smiles": "CC(=O)OO + [SiH3][SiH]([SiH3])[GeH3] >> CC(=O)O + O[Si]([SiH3])([SiH3])[GeH3]", "free_energy_at_25_C_kJ_per_mol": {"ωB97M-V": -396.4, "PBE0-D3(BJ)": -387.8, "r²SCAN-D4": -383.0, "LC-ωPBE-D3(BJ)": -397.9, "CCSD(T)": -404.1, "ωB97M-V in C-PCM": -392.1}, "energy_without_thermal_terms_by_ωB97M-V_kJ_per_mol": -404.1}, "other_saddles_or_held_points": {"about": "These are the structures' own B3LYP-D4 energies, with no thermal terms, above the reactants' complex. None is on the paths above.", "list": [{"between": ["the reactants' complex", "an adduct"], "is_a_saddle": true, "energy_kJ_per_mol": 70.7, "changing_bonds_ang": ["Si–O 2.18", "O–H 1.56", "O–H 1.11", "O–H 1.34", "O–H 1.02"]}, {"between": ["the products' complex", "an adduct"], "is_a_saddle": true, "energy_kJ_per_mol": 96.2, "changing_bonds_ang": ["Si–H 1.55", "H–O 1.76", "O–O 1.68", "O–H 1.54", "O–H 1.02"]}]}, "starts_in_the_search": 11352, "doubts": ["Some of these results are doubtful; see the notes after them."], "series": ["Si–H, with SiH₃ or GeH₃ on the centre, in which what changes is the number of GeH₃ groups on the centre", "Si(GeH₃)(SiH₃)₂–H with each etchant"], "structures_ang": {"the separate cluster": ["Si 1.627 1.515 -0.111", "Si -0.474 0.474 -0.096", "Si -0.843 -0.536 1.988", "Ge -0.568 -1.183 -1.822", "H 1.716 2.557 0.947", "H 2.687 0.503 0.139", "H 1.893 2.158 -1.426", "H -1.531 1.496 -0.341", "H -0.797 0.468 3.085", "H -2.167 -1.211 2.024", "H 0.210 -1.555 2.241", "H 0.528 -2.243 -1.591", "H -0.344 -0.548 -3.210", "H -1.937 -1.895 -1.826"], "the reactants' complex": ["Si 0.727 2.106 -2.581", "Si 0.398 1.371 -0.381", "Si 2.448 1.219 0.746", "Ge -1.028 2.882 0.808", "H -0.263 0.043 -0.420", "O 0.908 -2.411 2.205", "O 1.481 -2.119 0.930", "C 0.738 -2.556 -0.111", "C 1.443 -2.311 -1.409", "O -0.349 -3.081 0.025", "O -2.600 -1.851 -1.155", "O -3.006 -0.361 1.131", "O -0.818 -0.540 2.738", "H 1.395 3.435 -2.580", "H 1.585 1.152 -3.335", "H -0.570 2.234 -3.298", "H 3.403 0.324 0.042", "H 3.054 2.575 0.819", "H 2.257 0.723 2.134", "H -0.583 4.343 0.586", "H -0.985 2.592 2.323", "H -2.491 2.742 0.336", "H 0.256 -1.643 2.357", "H 2.304 -1.642 -1.292", "H 1.786 -3.285 -1.794", "H 0.723 -1.891 -2.126", "H -1.802 -2.352 -0.892", "H -2.316 -1.313 -1.910", "H -3.168 0.559 0.874", "H -2.874 -0.845 0.279", "H -1.595 -0.454 2.124", "H -0.460 0.356 2.830"], "saddle 1": ["Si -2.610 0.127 2.429", "Si -1.185 -0.486 0.574", "Si -2.318 -2.435 -0.074", "Ge 0.759 -1.020 1.885", "H -1.534 0.888 -0.073", "O -0.356 -0.048 -1.001", "O 0.709 -1.111 -1.732", "C 1.960 -0.784 -1.597", "C 2.908 -1.840 -2.106", "O 2.384 0.260 -1.082", "O 1.379 2.600 -0.855", "O -0.480 2.185 -2.566", "O 0.417 2.976 1.513", "H -2.098 1.344 3.135", "H -2.774 -0.919 3.486", "H -3.993 0.482 1.983", "H -3.656 -2.110 -0.647", "H -2.549 -3.316 1.106", "H -1.588 -3.236 -1.097", "H 1.821 -1.877 1.155", "H 1.490 0.252 2.385", "H 0.342 -1.804 3.154", "H -1.310 2.679 -2.468", "H 2.403 -2.577 -2.744", "H 3.327 -2.355 -1.226", "H 3.733 -1.357 -2.649", "H 0.975 2.749 0.073", "H 1.738 1.642 -0.885", "H -0.633 1.318 -2.117", "H 0.680 2.218 2.062", "H 0.613 2.596 -1.537", "H -0.554 2.957 1.517"], "the products' complex": ["Si 1.837 -2.063 -2.885", "Si 0.894 -1.238 -0.892", "Si 1.905 0.828 -0.389", "Ge 1.304 -2.782 0.893", "H -1.105 -0.374 -1.642", "O -0.768 -1.109 -1.050", "O -1.778 1.419 1.052", "C -1.236 1.249 2.144", "C -0.597 2.348 2.939", "O -1.193 0.064 2.722", "O -2.246 -1.732 1.144", "O -1.308 3.098 -1.034", "O -1.565 0.880 -2.619", "H 1.541 -1.154 -4.027", "H 1.298 -3.410 -3.218", "H 3.314 -2.170 -2.744", "H 1.628 1.844 -1.440", "H 1.446 1.368 0.917", "H 3.378 0.623 -0.317", "H 2.783 -3.223 0.868", "H 0.422 -4.039 0.734", "H 1.011 -2.156 2.271", "H -1.768 -1.545 0.296", "H -0.477 3.247 2.324", "H 0.374 2.018 3.336", "H -1.247 2.579 3.799", "H -1.624 -0.644 2.131", "H -1.993 -2.637 1.385", "H -1.422 2.611 -0.184", "H -0.398 3.431 -1.016", "H -1.435 1.723 -2.114", "H -0.972 0.946 -3.383"], "saddle 2": ["Si -1.726 -3.476 -0.161", "Si -1.851 -1.135 -0.034", "Si -3.263 -0.168 -1.636", "Ge -2.227 -0.321 2.186", "H -0.372 -0.696 -0.442", "O 0.630 -0.041 -1.082", "O 2.020 0.716 -1.856", "C 3.132 0.431 -1.240", "C 4.351 0.976 -1.956", "O 3.230 -0.212 -0.193", "O 1.721 -0.135 2.112", "O -0.263 2.338 -0.440", "O 0.539 2.331 2.145", "H -1.361 -3.895 -1.538", "H -3.049 -4.054 0.191", "H -0.705 -3.979 0.793", "H -3.151 1.312 -1.565", "H -2.887 -0.624 -2.998", "H -4.669 -0.563 -1.359", "H -3.566 -0.895 2.692", "H -1.095 -0.786 3.121", "H -2.304 1.216 2.190", "H 0.248 0.879 -0.863", "H 4.925 1.587 -1.243", "H 4.090 1.572 -2.839", "H 4.976 0.120 -2.258", "H 1.010 -0.794 2.104", "H 2.158 -0.215 1.233", "H -0.028 2.397 0.525", "H -1.228 2.428 -0.479", "H -0.244 2.255 2.712", "H 0.959 1.433 2.176"]}, "notes_on_the_results": {"doubts": ["By PBE0-D3(BJ) and r²SCAN-D4, saddle 2 is lower than saddle 1, so their own lowest path would cross that one."]}, "run_times": ["search by a learned potential (OrbMol-v2) plus a model of solvation, 2 runs (32 atoms): 280 to 1,050 s each on 32 vCPUs (AMD EPYC).", "convergence of saddles, with the descents to their ends, by B3LYP-D4 in C-PCM water, in PySCF, 4 runs (32 atoms): 794 to 1,816 s each on 16 vCPUs (AMD EPYC, Intel Xeon).", "relaxation of the lowest candidates by B3LYP-D4 in C-PCM water, in PySCF, 2 runs (32 atoms): 628 to 886 s each on 16 vCPUs (AMD EPYC, Intel Xeon).", "vibrations by B3LYP-D4 in C-PCM water, in PySCF, 4 runs (32 atoms): 853 to 1,119 s each on 32 vCPUs (AMD EPYC).", "def2-TZVPD single points in PySCF, in four functionals in SMD water, and in ωB97M-V also in C-PCM and a vacuum, 5 runs (32 atoms): 737 to 1,058 s each on 8 vCPUs (AMD EPYC, Intel Xeon).", "search by a learned potential (OrbMol-v2) plus a model of solvation, 4 runs (14 to 18 atoms): 24 to 634 s each on 16 vCPUs (AMD EPYC).", "relaxation of the lowest candidates by B3LYP-D4 in C-PCM water, in PySCF, 5 runs (8 to 18 atoms): 30 to 246 s each on 4 vCPUs (AMD EPYC).", "vibrations by B3LYP-D4 in C-PCM water, in PySCF, 3 runs (14 to 18 atoms): 124 to 214 s each on 16 vCPUs (AMD EPYC, Intel Xeon).", "search by a learned potential (OrbMol-v2) plus a model of solvation, 2 runs (8 to 9 atoms): 22 to 279 s each on 4 vCPUs (AMD EPYC).", "vibrations by B3LYP-D4 in C-PCM water, in PySCF, 2 runs (8 to 9 atoms): 50 to 58 s each on 4 vCPUs (AMD EPYC).", "def2-TZVPD single points in PySCF, in four functionals in SMD water, and in ωB97M-V also in C-PCM and a vacuum, 5 runs (8 to 18 atoms): 44 to 325 s each on 4 vCPUs (AMD EPYC, Intel Xeon)."]}